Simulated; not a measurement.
{"formula": "Ba6SnNb4O18", "space_group": "R-3m", "property": "point defect", "of": {"defect": "K on Ba's site", "site": ["Ba", "6c", 0, 0, 0.3614]}, "method": {"name": "r²SCAN supercell at one k-point, searched from several starting structures in PBEsol, corrected for its size, and set against HSE06's band edges", "program": "VASP 6.6.1, with our DFT code for the band edges and the permittivity, and pydefect 0.10.1 for the correction", "known_error": "Twenty-four acceptors' levels were 0.26 eV from measured ones on average, and mostly too deep; formation energies were 0.5 eV off for Schottky and Frenkel pairs, nearly all in halides, and a like calculation of neutral oxygen vacancies was 0.8 eV off."}, "notes": ["Only the nearest neighbours are listed, so longer bonds may be left out. In such a compound of Nb, HSE06's gap may be too wide as well as too narrow, and the levels' depths err with it. The edges' error also passes into the formation energies of charged states, and of those with a shallow or localised carrier.", "The remaining notes are on the crystal's structure and ground state.", "In a wide-gap oxide of Ti, V, Nb, Ta, Mo or W, the gap in r²SCAN is typically 0 to 15% below the measured edge of absorption, by our tests."], "caution": "Some of these results are doubtful; see the notes after them.", "structure": {"cell": {"a": 5.816, "c": 42.607}, "sites": [["Ba", "6c", 0, 0, 0.086], ["Ba", "6c", 0, 0, 0.1864], ["Ba", "6c", 0, 0, 0.3614], ["Sn", "3a", 0, 0, 0], ["Nb", "6c", 0, 0, 0.2762], ["Nb", "6c", 0, 0, 0.4492], ["O", "18h", 0.1635, 0.8365, 0.6944], ["O", "18h", 0.1636, 0.8364, 0.2521], ["O", "18h", 0.1634, 0.8366, 0.5313]], "relaxed_in": "r²SCAN", "starting_structure": "a calculated one from the Materials Cloud three-dimensional crystals database, as copied in the data set Massive Atomic Diversity"}, "values": {"host_band_gap_eV": 4.76, "stable_charges": [-1], "further_charges_may_be_stable": true, "transition_levels": [], "formation_energy_with_fermi_level_at_valence_band_top_eV": {"-1": 2.3}, "formation_energy_with_fermi_level_in_mid_gap_eV": -0.08, "growth_for_these_energies": {"favours_the_defect": "most", "chemical_potentials_from_elements_at_0_K_eV": {"K": -2.43, "Ba": -5.61}, "in_equilibrium_with": ["O₂ gas at 1000 K and 1 bar", "solid SnO₂ from the Materials Project", "solid K₂BaNb₂O₇ from OQMD"]}}, "ground_state": {"method": "r²SCAN", "program": "our DFT code", "energy_above_hull_meV_per_atom": 0, "magnetic_order": "none"}, "notes_on_the_results": {"notes": ["Charges from +1 to −1 were calculated, in a supercell of 87 atoms whose images lie 10.1 Å apart. There, at one mean-value k-point, away from Γ, VASP relaxed eleven defect structures with PBEsol, and then, with r²SCAN, the best at each charge that the defect held. A relaxation stops, often at its first step in the second functional, once it is predicted to gain under 4 meV more in the first or 8 meV in the second, and that gain is counted. One that runs out of steps may have up to 50 meV left. The size correction (after Kumagai and Oba) uses a static permittivity of 20 to 37 by axis. Of three sites it is on the one that is lowest at a charge of −1, by 0.13 and 0.16 eV in PBEsol. Its other charges were started only there, and on another site its levels may differ.", "Aligned by the mean electrostatic potential, HSE06's valence-band top lies 0.74 eV below r²SCAN's, and its conduction-band bottom 0.31 eV above r²SCAN's, whose gap is 3.72 eV with the supercell's settings. These values leave out spin–orbit coupling, which narrows the ground state's gap by 0.02 eV. Unless it is said below, a deep level stays put while those edges move, so its depth changes by that edge's shift.", "It isn't known whether the defect can turn positive.", "At a charge of −1, it has 12 O at 2.87 to 2.95 Å, where Ba had 12 O at 2.84 to 2.91 Å. At a charge of 0 the defect has the localised hole. 56% of its orbital is on one O, with 29% in all on two more O nearby. The first O's 2 bonds to Nb, of 1.94 to 2.24 Å, change by between −0.02 and +0.19 Å, its bond to K, of 2.87 Å, hardly changes, and its 3 bonds to Ba, of 2.91 to 3.18 Å, lengthen by between 0.01 and 0.07 Å. Farther out, one O at 2.85 Å moves most, by 0.24 Å inwards.", "At a charge of +1 it or the atoms near it can rearrange, but the best such structure that was found misses being stable by 0.06 eV where it comes nearest: it has 11 O at 2.58 to 2.99 Å, where Ba had 12 O at 2.84 to 2.91 Å (of which 1 O is now 3.24 Å away), and 2 O atoms have moved 0.6 to 0.8 Å off their sites, and two O have formed a bond of 1.54 Å.", "The following capture's numbers are only for information, and aren't settled, since the energy of one of its two charges isn't. At a charge of 0 the defect can capture an electron from the conduction-band bottom, which frees 4.19 eV. The atoms then move, by 2.7 amu^½ Å in mass-weighted distance, and give 1.13 eV to phonons, so the emission peaks at 3.06 eV. Of that relaxation, 0.29 eV is the correction for the cell's size, mostly for the ions' polarisation beyond it. The motion and its forces are only those within the cell. By the forces that set off that motion, the phonons' mean energy is 54 meV, and so the Huang–Rhys factor is 21. That makes the band 0.58 eV wide at half its height in the cold, and 0.66 eV at 300 K. The two states' parabolas cross 2.1 eV up, which is the classical barrier to capture without light. Any error in HSE06's gap passes into these energies.", "A hole traps itself beside it by 0.58 eV, and in the perfect crystal by 0.61 eV, so the defect hardly binds it, and the energy and levels at a charge of 0 aren't counted.", "These numbers aren't settled, and are only for information. With the Fermi level at the valence-band top, the formation energy came out at 1.79 eV at a charge of +1 and 1.73 eV at 0. A localised carrier's energy is from an orbital of the distorted cell without it, and moves with its band edge from r²SCAN to HSE06. Counted from the valence-band top, the runs put the level (0/−1) at 0.58 eV.", "O₂ is taken as no richer than at 1000 K and 1 bar, and all else is at 0 K. With the Fermi level less than 2.46 eV below the conduction-band bottom its energy is below zero, so it would form until it had pushed the Fermi level back."]}, "run_times": {"this_property": ["Our DFT code, r²SCAN single point (29 atoms, 32 k-points): 14 s on 4 vCPUs (AMD EPYC).", "Our DFT code, HSE06 single point with band energies (29 atoms, 16 k-points, bands at 5 k-points): 3.0 min on 16 vCPUs (AMD EPYC).", "Our DFT code, r²SCAN single point with band energies (29 atoms, 50 k-points, bands at 4 k-points): 18 s on 4 vCPUs (AMD EPYC).", "Our DFT code, r²SCAN DFPT Γ-point phonons, permittivity and Born charges with their ground state (29 atoms, 32 k-points, further k-points of its own for the field's response): 1.8 min on 16 vCPUs (AMD EPYC).", "pydefect, finite-size charge corrections, 17 runs: 2 to 4 s each on 4 vCPUs (AMD EPYC), summing to 47 s.", "Its runs, timed or not, include those on the perfect crystal, and any on an element, but not those behind its hull of competing phases."]}}